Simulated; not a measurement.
{"formula": "Cs2CaCdCl6", "space_group": "Fm-3m", "property": "relaxed structure and formation energy", "method": {"name": "r²SCAN+rVV10", "program": "dft"}, "notes": ["A learned potential took the relaxation's first steps, and DFT finished it. No distortion of lower symmetry was looked for, except any that an order of spins or orbitals brings, so the crystal may be unstable against one.", "The hull is built from a list of measured and predicted phases of these elements, in the same method. Most of those were relaxed by a learned potential and then loosely by DFT, which in a few left the potential's cell as it was.", "The formation energy is relative to bcc Cs, fcc Ca, hcp Cd and Cl₂ molecules.", "Our list of phases has no other structure of this formula, so none was compared.", "The gap of a halide in r²SCAN+rVV10 is typically 25 to 35% too narrow, by our tests."], "structure": {"cell": {"a": 10.582}, "sites": [["Cs", "8c", 0.25, 0.25, 0.25], ["Ca", "4a", 0, 0, 0], ["Cd", "4b", 0.5, 0.5, 0.5], ["Cl", "24e", 0.2537, 0, 0]], "relaxed_in": "r²SCAN+rVV10", "before_relaxation": {"source": "a calculated one from the Alexandria database", "space_group": "Fm-3m", "cell": {"a": 10.791}, "sites": [["Cs", "8c", 0.25, 0.25, 0.25], ["Ca", "4a", 0, 0, 0], ["Cd", "4b", 0.5, 0.5, 0.5], ["Cl", "24e", 0.2533, 0, 0]]}}, "values": {"formation_energy_eV_per_atom": -2.277, "energy_above_hull_meV_per_atom": 0, "cohesive_energy_eV_per_atom": 3.57, "band_gap_eV": 4.84, "gap_is_direct": true, "least_direct_gap_eV": 4.84, "density_g_per_cm3": 3.54, "volume_Å3_per_atom": 29.63, "magnetic_order": "none", "dimensions_of_bonding": 3, "is_polar": false, "nearest_neighbours_Å": {"Cd–Cl": 2.61, "Ca–Cl": 2.68, "Cs–Cl": 3.74}, "neighbours": {"Cs": "12 Cl at 3.74 Å [CsCl₁₂ cuboctahedron]", "Ca": "6 Cl at 2.68 Å [CaCl₆ octahedron]", "Cd": "6 Cl at 2.61 Å [CdCl₆ octahedron]", "Cl": "1 Cd at 2.61 Å, 1 Ca at 2.68 Å and 4 Cs at 3.74 Å"}, "lowest_mixture_of_other_formulas": [{"formula": "CsCaCl3", "space_group": "Pm-3m", "share_of_atoms": 0.5, "formation_energy_eV_per_atom": -2.691, "structure_is_from": "the Materials Project"}, {"formula": "CsCdCl3", "space_group": "P6_3/mmc", "share_of_atoms": 0.5, "formation_energy_eV_per_atom": -1.864, "structure_is_from": "the Materials Project"}], "energy_above_that_mixture_meV_per_atom": 0}, "notes_on_the_results": {"notes": ["Through its 6 Cl, Ca shares corners with 6 Cd. Through its 6 Cl, Cd shares corners with 6 Ca. That count leaves out Cs.", "No moments survive from a start with parallel spins.", "The band gap is direct, at Γ."], "on_the_method": {"known_error": "On compounds with a large volume per atom in our tests, it missed measured formation enthalpies by 0.06 eV per atom and volumes by 1.7% on average. Its competing phases and elements may have used any of our builds. Put on one zero, their energies agreed within 0.13 meV per atom in nine of ten, but about one magnetic run in fifty ended in another state."}}, "run_times": {"relaxation_and_ground_state": ["The learned potential PET-MAD, first guess at the structure, which DFT may not use (10 atoms): 7 s on 4 vCPUs (AMD EPYC).", "r²SCAN+rVV10 single point, 2 runs (10 atoms): 7 s (5×5×5 k-mesh) and 8 s (3×3×3 k-mesh, spin-polarised) on 4 vCPUs (Intel Xeon).", "r²SCAN+rVV10 relaxation (10 atoms, 3×3×3 k-mesh, 5 steps): 12 s on 4 vCPUs (Intel Xeon).", "r²SCAN+rVV10 single point with band energies, 2 runs (10 atoms, 3×3×3 k-mesh): 7 s (bands at 2 k-points) and 10 s (bands at 20 k-points) on 4 vCPUs (Intel Xeon).", "Together these used 3.4 vCPU-minutes."]}}